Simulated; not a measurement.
{"formula": "Lu2Si2O7", "space_group": "C2/m", "property": "point defect", "of": {"defect": "Mg on Lu's site"}, "method": {"name": "r²SCAN supercell at one k-point, searched from several starting structures in PBEsol, relaxed in VASP, given its energies by single points in our DFT code, corrected for its size, and set against HSE06's band edges, with VASP's changes of energy in a larger supercell of 132 atoms", "program": "VASP 6.6.1 for the supercells' structures, with our DFT code for their energies, our DFT code for the band edges and the permittivity, and pydefect 0.10.1 for the correction", "known_error": "Twenty-four acceptors' levels were 0.26 eV from measured ones on average, and mostly too deep, and localised holes were up to 0.8 eV too deep; formation energies were 0.5 eV off for Schottky and Frenkel pairs, nearly all in halides, and a like calculation of neutral oxygen vacancies was 0.8 eV off; those tests had no larger supercell, with which 21 acceptors' error fell from 0.22 to 0.16 eV. All those tests but the oxygen vacancies' had VASP's energies for the supercells, and not our DFT code's. The cells weren't relaxed again in our DFT code, which would usually change the energies only slightly. A capture's relaxation and emission peak are more sensitive to that."}, "notes": ["Charges from +3 to −1 were calculated, in a supercell of 66 atoms whose images lie 9.5 Å apart. There, at one mean-value k-point, away from Γ, VASP relaxed 31 defect structures with PBEsol, and then, with r²SCAN, the best at each charge that the defect held. A relaxation stops, often at its first step in the second functional, once it is predicted to gain under 4 meV more in the first or 8 meV in the second, and that gain is counted. One that runs out of steps may have up to 50 meV left. The size correction (after Kumagai and Oba) uses a static permittivity of 7.8 to 9.3 by axis.", "The remaining notes are on the crystal's structure and ground state.", "The gap in r²SCAN is typically 20 to 30% too narrow, by our tests."], "caution": "Some of these results are doubtful; see the notes after them.", "structure": {"cell": {"a": 6.758, "b": 8.831, "c": 4.727, "beta": 102.09}, "sites": [["Lu", "4g", 0, 0.3076, 0], ["Si", "4i", 0.22, 0, 0.4113], ["O", "2c", 0, 0, 0.5], ["O", "4i", 0.3846, 0, 0.7153], ["O", "8j", 0.2362, 0.1515, 0.2197]], "relaxed_in": "r²SCAN", "starting_structure": "a measured one from the Crystallography Open Database"}, "values": {"host_band_gap_eV": 6.54, "stable_charges": [0, -1], "further_charges_may_be_stable": true, "transition_levels": [{"charges": "0/-1", "above_valence_band_eV": 1.59, "below_conduction_band_eV": 4.95, "kind": "hole localised at the defect"}], "formation_energy_with_fermi_level_at_valence_band_top_eV": {"+1": 2.19, "0": 1.79, "-1": 3.38}, "formation_energy_with_fermi_level_in_mid_gap_eV": 0.11, "growth_for_these_energies": {"favours_the_defect": "most", "chemical_potentials_from_elements_at_0_K_eV": {"Mg": -5.18, "Lu": -8.45}, "in_equilibrium_with": ["O₂ gas at 1000 K and 1 bar", "solid MgSiO₃ from the Materials Project"]}, "unpaired_electrons": {"0": 1, "-1": 0}, "capture_of_a_carrier": {"charge_before": 0, "captures": "electron", "zero_phonon_line_eV": 4.95, "relaxation_energy_eV": 1.4, "mean_phonon_energy_meV": 71, "huang_rhys_factor": 19.8, "classical_barrier_to_nonradiative_capture_eV": 2.24, "emission_peak_if_radiative_eV": 3.55, "emission_width_at_300_K_eV": 0.79}}, "ground_state": {"method": "r²SCAN", "program": "our DFT code", "energy_above_hull_meV_per_atom": 0, "magnetic_order": "none"}, "notes_on_the_results": {"notes": ["Aligned by the mean electrostatic potential, HSE06's valence-band top lies 0.88 eV below r²SCAN's, and its conduction-band bottom 0.34 eV above r²SCAN's, whose gap is 5.31 eV with the supercell's settings. Unless it is said below, a deep level stays put while those edges move, so its depth changes by that edge's shift.", "The formation energies and levels are from single points in our DFT code with r²SCAN, at the same k-point, on the structures that VASP relaxed: the perfect cell's and the defect's at charges of +3, +2, +1, 0 and −1, and also as the trapped hole distorts it. The elements' energies are our DFT code's too, as the chemical potentials are. The structures, the spins, the orbitals that decide which states count, the changes in the larger supercell and the relaxation that follows a capture are VASP's. So are r²SCAN's own gap and band edges above, and the energy by which the perfect crystal traps a carrier, which therefore compares only roughly with the energies here.", "With r²SCAN, VASP also relaxed the states that are stable or nearly so in a larger supercell, of 132 atoms whose images lie 12.6 Å apart, and corrected them likewise. That changed their energies by −0.02 eV at 0 with the hole trapped and 0.00 eV at −1. The results include those changes, while the structures, the relaxation that follows a capture and any other state's energy are the first cell's. Counting from the valence-band top, the first cell alone gave (0/−1) at 1.57 eV.", "At the level (0/−1) the hole is localised on a single O (one with 1 Lu, 1 Mg and 1 Si neighbours). Its energy is taken from the orbital that it empties, in the distorted cell with that orbital filled, since r²SCAN would spread it out, and moves with the valence-band top from r²SCAN to HSE06. It isn't known whether the defect can turn positive, since no starting structure put a second hole into the first one's distortion.", "At a charge of −1, it has 6 O at 2.12 to 2.25 Å, where Lu had 6 O at 2.20 to 2.27 Å. At a charge of 0 the defect has the localised hole. 75% of its orbital is on one O, with 16% in all on two more O nearby. The first O's bond to Si, of 1.61 Å, lengthens by 0.08 Å, its bond to Mg, of 2.12 Å, lengthens by 0.17 Å, and its bond to Lu, of 2.18 Å, lengthens by 0.20 Å.", "At a charge of +1 it or the atoms near it can rearrange, but the best such structure that was found misses being stable by 0.40 eV where it comes nearest: it has 6 O at 2.03 to 2.34 Å, where Lu had 6 O at 2.20 to 2.27 Å, and lies 0.4 Å off the site, and one O atom has moved 1.1 Å off its site.", "At a charge of 0 the defect can capture an electron from the conduction-band bottom, which frees 4.95 eV. The atoms then move, by 3.0 amu^½ Å in mass-weighted distance, and give 1.40 eV to phonons, so the emission peaks at 3.55 eV. Of that relaxation, 0.40 eV is the correction for the cell's size, mostly for the ions' polarisation beyond it. The motion and its forces are only those within the cell. By the forces that set off that motion, the phonons' mean energy is 71 meV, and so the Huang–Rhys factor is 20. That makes the band 0.74 eV wide at half its height in the cold, and 0.79 eV at 300 K. The two states' parabolas cross 2.2 eV up, which is the classical barrier to capture without light. Any error in HSE06's gap passes into these energies. Stiff modes rule the phonons' mean energy, so the Huang–Rhys factor is a lower bound. In our tests in GaN, this method's emission peaks were 0.15 to 0.9 eV too low.", "At a charge of 0 at least one starting structure didn't settle, or rearranged the whole cell, and is left out.", "These further numbers aren't settled. A state at a charge of +2 isn't counted, since this method can't put a further, loosely held hole on the same footing as the trapped first one. If it is counted, then by r²SCAN's own states, at +3, +2, +1, 0 and −1, without the trapped one, (+2/+1) lies 0.40 eV above the valence-band top.", "By this method a hole also traps itself in the perfect crystal, by 0.83 eV, so no more than the rest of its depth binds it to the defect.", "With the Fermi level at the valence-band top, the formation energy is 2.80 eV at a charge of +3. By these runs that charge is never stable, and in a larger cell the defect may not keep it.", "O₂ is taken as no richer than at 1000 K and 1 bar, and all else is at 0 K. With the Fermi level less than 3.16 eV below the conduction-band bottom its energy is below zero, so it would form until it had pushed the Fermi level back.", "Only the nearest neighbours are listed, so longer bonds may be left out. HSE06 often makes so wide a gap too narrow, by a few tenths of an eV or, in the widest, by over 2 eV, so levels may lie further from one edge or both than is given, and one just inside the true gap may be missed. The edges' error also passes into the formation energies of charged states, and of those with a shallow or localised carrier."]}, "run_times": {"this_property": ["Our DFT code, r²SCAN single point, 8 runs: from 6 s (11 atoms, 75 k-points) to 1.9 min (66 atoms, 1 k-point, spin-polarised, charged cell) on 4 vCPUs (Intel Xeon), summing to 8.0 min.", "Our DFT code, HSE06 single point with band energies (11 atoms, 36 k-points, bands at 4 k-points): 41 s on 16 vCPUs (AMD EPYC).", "Our DFT code, r²SCAN single point with band energies, 2 runs (11 atoms, 144 k-points): 12 s (bands at 4 k-points) and 29 s (bands at 16 k-points) on 4 vCPUs.", "Our DFT code, r²SCAN DFPT Γ-point phonons, permittivity and Born charges with their ground state (11 atoms, 75 k-points, further k-points of its own for the field's response): 27 s on 16 vCPUs (AMD EPYC).", "pydefect, finite-size charge corrections, 42 runs: 2 to 4 s each on 4 vCPUs, summing to 94 s.", "Its runs, timed or not, include those on the perfect crystal, and any on an element, but not those behind its hull of competing phases."]}}